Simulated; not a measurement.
{"formula": "ScMn2BC", "space_group": "Cmcm", "property": "electric field gradients and quadrupole couplings", "method": {"name": "r²SCAN", "program": "dft", "known_error": "In our tests on 74 crystals, none a known magnet or with a U, 83 quadrupole couplings lay typically 10% from the measured ones, but small ones can be far off, and in four salts with nearly degenerate d orbitals Fe's Mössbauer splittings were mostly 1.6 to 3 times too large."}, "notes": ["The gradients are for atoms at rest. Vzz is the tensor's principal value of largest size. A coupling is the size of eQVzz/h, for the isotope's tabulated quadrupole moment Q (Stone, IAEA, INDC(NDS)-0833, 2021).", "The gradients are those of the magnetic state, whose order, uneven filling of the orbitals or slight distortion can give a site a gradient or an asymmetry that the structure's symmetry forbids. Where it makes a site's atoms differ, the largest is given. An NQR line leaves out the hyperfine field of that order, which would split it.", "The remaining notes are on the crystal's structure and ground state.", "r²SCAN can give a metal moments that are too large, or that the real one lacks, and can choose the wrong order."], "caution": "Some of these results are doubtful; see the notes after them.", "values": {"sites": {"Sc": {"Vzz_1e21_V_per_m2": 2.44, "asymmetry": 0.0, "isotope": "45Sc", "quadrupole_coupling_size_MHz": 13.0, "highest_NQR_line_MHz": 2.78}, "Mn": {"Vzz_1e21_V_per_m2": 3.72, "asymmetry": 0.46, "isotope": "55Mn", "quadrupole_coupling_size_MHz": 29.7, "highest_NQR_line_MHz": 8.57}, "B": {"Vzz_1e21_V_per_m2": 0.82, "asymmetry": 0.31, "Vzz_axis": "along b", "isotope": "11B", "quadrupole_coupling_size_MHz": 0.809, "highest_NQR_line_MHz": 0.411}, "C": {"Vzz_1e21_V_per_m2": -1.83, "asymmetry": 0.58}}}, "structure": {"cell": {"a": 3.287, "b": 10.073, "c": 6.575}, "sites": [["Sc", "4c", 0, 0.4586, 0.25], ["Mn", "8f", 0, 0.1764, 0.0627], ["B", "4c", 0, 0.7373, 0.25], ["C", "4a", 0, 0, 0]], "relaxed_in": "r²SCAN", "starting_structure": "a calculated one from the Alexandria database"}, "ground_state": {"method": "r²SCAN", "program": "dft", "energy_above_hull_meV_per_atom": 43, "magnetic_order": "antiferromagnetic", "kind_of_order_is_decided_in_this_method": false}, "notes_on_the_results": {"notes": ["By Löwdin's projections, B's p orbital along the axis of Vzz holds 0.89 electrons, and the two across it 0.98 each on average. These counts move charge from anions to cations, so they compare only between sites with like neighbours, and to about 0.03 electron. In our tests an imbalance of under 0.2 electron followed the gradient poorly.", "At Sc, Mn and C, a coarser mesh of k-points may change the gradient by up to a quarter, or by 0.04 × 10²¹ V/m² where it is small.", "The remaining notes are on the crystal's structure and ground state.", "The magnetic order is undecided, since the lowest states are too close to rank with confidence."]}, "run_times": {"this_property": ["r²SCAN single point with electric field gradients, 2 runs (10 atoms, spin-polarised): 82 s (1,800 k-points) and 2.9 min (3,888 k-points) on 16 vCPUs (AMD EPYC).", "r²SCAN single point (10 atoms, 864 k-points, spin-polarised): 64 s on 16 vCPUs (AMD EPYC).", "Together these used 86 vCPU-minutes."]}}